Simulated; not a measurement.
{"formula": "Sr2AgBi", "space_group": "Fm-3m", "property": "effective masses", "method": {"name": "r²SCAN+rVV10 without spin–orbit coupling or phonons, as the bare bands' conductivity masses, averaged over each edge's carriers at 300 K", "program": "The DFT code and BoltzTraP2 26.3.1", "known_error": "Our tests don't cover masses that fail their checks, or that are from a gap under 0.1 eV."}, "caution": "Some of these results are doubtful; see the notes after them.", "structure": {"cell": {"a": 7.978}, "sites": [["Sr", "8c", 0.25, 0.25, 0.25], ["Ag", "4a", 0, 0, 0], ["Bi", "4b", 0.5, 0.5, 0.5]], "relaxed_in": "r²SCAN+rVV10", "starting_structure": "a calculated one from the Alexandria database"}, "values": {"electron_mass_mₑ": null, "hole_mass_mₑ": null}, "ground_state": {"method": "r²SCAN+rVV10", "program": "dft", "energy_above_hull_meV_per_atom": 78, "magnetic_order": "none"}, "notes_on_the_results": {"notes": ["Carrier masses, by BoltzTraP2 on the DFT code's bands in r²SCAN+rVV10 without spin–orbit coupling, whose gap is 0.09 eV. They are averaged over the carriers in all of a band edge's valleys at 300 K, with one relaxation time. Below, k is in the reciprocal axes of the conventional cell. The figures in these notes are only a guide, and aren't given as values.", "Electrons, whose edge lies at a point near k = (0.41, 0.01, 0): 0.14 mₑ in all directions. Their density-of-states mass, with all bands and valleys, is 1.18 mₑ. At the edge's own wavevector, the next band lies 1.20 eV higher. Among the states within 0.1 eV of the edge, that vertical distance falls to about 0.88 eV.", "Holes, whose edge lies at L: 0.10 mₑ in all directions. Their density-of-states mass, with all bands and valleys, is 0.38 mₑ. At the edge's own wavevector, the next band lies 1.86 eV lower. Among the states within 0.1 eV of the edge, that vertical distance falls to about 1.76 eV.", "With a gap under 0.1 eV the masses are unsure, since a slight error in the levels could close it, or change a light mass greatly.", "The remaining notes are on the crystal's structure and ground state.", "In r²SCAN+rVV10, a gap as narrow as this crystal's is often half the real one, or less."]}, "run_times": {"this_property": ["r²SCAN+rVV10 single point with band energies, 4 runs (4 atoms, 6×6×6 k-mesh): from 7 s (bands at 22 k-points) to 11 s (bands at 256 k-points) on 4 vCPUs (AMD EPYC), summing to 39 s.", "r²SCAN+rVV10 single point with band energies, 2 runs (4 atoms, 6×6×6 k-mesh, bands at 320 k-points): 7 s each on 16 vCPUs (AMD EPYC).", "BoltzTraP2, band interpolation and Boltzmann transport (4 atoms, 4 bands, 571 irreducible k-points): 18 s on 4 vCPUs (AMD EPYC).", "Together these used 7.5 vCPU-minutes."]}}